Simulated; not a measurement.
{"formula": "PrZnSn", "space_group": "P6_3/mmc", "property": "Bader charges", "method": {"name": "r²SCAN, with Bader's analysis of the density", "program": "our DFT code", "known_error": "In our tests on ten compounds of lanthanides with 4f in the core, our DFT code's charge on the lanthanide was 0.03 to 0.08 e higher than VASP's, and no other element's differed by more."}, "notes": ["Sites are numbered by element in the order of the structure's list, and are given only where an element's atoms differ by 0.05 e or more.", "A Bader charge is not an oxidation state: in a salt it's usually smaller, and in an alloy it also counts how the atoms share the space.", "Our own script averages the atoms' charges, and gives any maximum of the density on a bond between two like atoms of a non-metal or metalloid to those atoms.", "Electrons between the atoms, as in an electride, count as an atom's unless the density has a maximum there.", "The values leave out spin–orbit coupling.", "The remaining notes are on the crystal's structure and ground state.", "Pr is calculated as trivalent, with its 4f electrons held in the core, so their moment and levels are left out. Its PAW file is pslibrary's, regenerated with an added f projector that was set by agreement with VASP.", "The ground state's values with spin–orbit coupling are our DFT code's without it, plus the changes that VASP finds in r²SCAN, since our DFT code can't add it with our PAW files that hold 4f electrons in the core."], "structure": {"cell": {"a": 4.542, "c": 16.979}, "sites": [["Pr", "2a", 0, 0, 0], ["Pr", "2b", 0, 0, 0.25], ["Zn", "4f", "1/3", "2/3", 0.1555], ["Sn", "4f", "1/3", "2/3", 0.6169]], "relaxed_in": "r²SCAN", "starting_structure": "a calculated one from the Materials Project"}, "values": {"mean_charges_e": {"Pr": 1.45, "Zn": -0.38, "Sn": -1.07}, "charges_of_unlike_sites_e": {"Pr1": 1.49, "Pr2": 1.41}, "mean_basin_volumes_Å3": {"Pr": 22.8, "Zn": 19.7, "Sn": 33.3}}, "ground_state": {"method": "r²SCAN", "program": "our DFT code", "energy_above_hull_meV_per_atom": 0, "magnetic_order_without_4f_moments": "none"}, "run_times": {"this_property": ["Our DFT code, r²SCAN single point with Bader charges (12 atoms, 363 k-points): 34 s on 4 vCPUs (AMD EPYC)."]}}